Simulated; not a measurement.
{"formula": "RbNa2PSe4", "space_group": "P-42_1c", "property": "relaxed structure and formation energy", "method": {"name": "r²SCAN+rVV10", "program": "dft"}, "notes": ["A learned potential took the relaxation's first steps, and DFT finished it. No distortion of lower symmetry was looked for, except any that an order of spins or orbitals brings, so the crystal may be unstable against one.", "The hull is built from a list of measured and predicted phases of these elements, in the same method. Most of those were relaxed by a learned potential and then loosely by DFT, which in a few left the potential's cell as it was.", "The formation energy is relative to bcc Rb, bcc Na, black P (measured enthalpies usually start from red P or else from white P, which lies higher) and trigonal Se.", "Our list of phases has no other structure of this formula, so none was compared.", "The gap in r²SCAN+rVV10 is typically 20 to 30% too narrow, by our tests."], "values": {"formation_energy_eV_per_atom": -0.959, "energy_above_hull_meV_per_atom": 0, "cohesive_energy_eV_per_atom": 3.14, "band_gap_eV": 1.78, "gap_is_direct": true, "least_direct_gap_eV": 1.78, "density_g_per_cm3": 3.71, "volume_Å3_per_atom": 26.75, "magnetic_order": "none", "dimensions_of_bonding": 3, "is_polar": false, "nearest_neighbours_Å": {"P–Se": 2.22, "Na–Se": 2.93, "Rb–Se": 3.45}, "neighbours": {"Rb": "8 Se (4 at 3.45 and 4 at 3.49 Å) [RbSe₈ triangular dodecahedron]", "Na": "6 Se (2 at 2.93, 2 at 3.09 and 2 at 3.19 Å)", "P": "4 Se at 2.22 Å", "Se": "1 P at 2.22 Å, 3 Na (1 at 2.93, 1 at 3.09 and 1 at 3.19 Å) and 2 Rb at 3.45 and 3.49 Å"}, "shortest_distances_of_other_pairs_Å": {"Rb–Na": 3.72}, "lowest_mixture_of_other_formulas": [{"formula": "Na3PSe4", "space_group": "P-42_1c", "share_of_atoms": 0.667, "formation_energy_eV_per_atom": -0.905, "structure_is_by_analogy": true}, {"formula": "Rb3PSe4", "space_group": "Pnma", "share_of_atoms": 0.333, "formation_energy_eV_per_atom": -1.056, "structure_is_from": "Alexandria"}], "energy_above_that_mixture_meV_per_atom": -4}, "structure": {"cell": {"a": 7.196, "c": 8.264}, "sites": [["Rb", "2a", 0, 0, 0], ["Na", "4d", 0, 0.5, 0.1121], ["P", "2b", 0, 0, 0.5], ["Se", "8e", 0.1518, 0.208, 0.3527]], "relaxed_in": "r²SCAN+rVV10", "before_relaxation": {"source": "a calculated one, made by putting other elements into a structure from the Materials Project or the Crystallography Open Database and relaxing it with the learned potential PET-OMat", "space_group": "P-42_1c", "cell": {"a": 7.349, "c": 8.509}, "sites": [["Rb", "2a", 0, 0, 0], ["Na", "4d", 0, 0.5, 0.1175], ["P", "2b", 0, 0, 0.5], ["Se", "8e", 0.1511, 0.2039, 0.3541]]}}, "notes_on_the_results": {"notes": ["Through its 6 Se, Na shares edges with 2 Na and 2 P, and corners with 8 Na (Na–Se–Na 124 to 135°) and 2 P. Through its 4 Se, P shares edges with 4 Na, and corners with 4 Na. That count leaves out Rb.", "No moments survive from a start with parallel spins.", "The band gap is direct, at Γ."], "on_the_method": {"known_error": "On compounds with a large volume per atom in our tests, it missed measured formation enthalpies by 0.06 eV per atom and volumes by 1.7% on average. Its competing phases and elements may have used any of our builds. Put on one zero, their energies agreed within 0.13 meV per atom in nine of ten, but about one magnetic run in fifty ended in another state."}}, "run_times": {"relaxation_and_ground_state": ["The learned potential PET-MAD, first guess at the structure, which DFT may not use (16 atoms): 19 s on 4 vCPUs (AMD EPYC).", "r²SCAN+rVV10 single point, 2 runs (16 atoms): 14 s (96 k-points) and 35 s (36 k-points, spin-polarised) on 4 vCPUs.", "r²SCAN+rVV10 relaxation (16 atoms, 36 k-points, 5 steps): 14 s on 16 vCPUs (Intel Xeon).", "r²SCAN+rVV10 single point with band energies (16 atoms, 36 k-points, bands at 24 k-points): 5 s on 16 vCPUs (AMD EPYC).", "r²SCAN+rVV10 single point with band energies (16 atoms, 36 k-points, bands at 3 k-points): 16 s on 4 vCPUs (Intel Xeon).", "Together these used 11 vCPU-minutes."]}}